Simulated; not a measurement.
{"formula": "AgCu3O4", "space_group": "P4_2/m", "property": "Bader charges", "method": {"name": "r²SCAN+U (U = 3 eV on Cu), with Bader's analysis of the density", "program": "our DFT code", "known_error": "In our tests on over 100 crystals, our DFT code's and VASP's mean charges of an element differed by 0.01 e in the median, and by about 0.3 e at most, in perchlorates, where our DFT code's match a calculation with all the electrons."}, "notes": ["A Bader charge is not an oxidation state: in a salt it's usually smaller, and in an alloy it also counts how the atoms share the space.", "Our own script averages the atoms' charges, and gives any maximum of the density on a bond between two like atoms of a non-metal or metalloid to those atoms.", "The remaining notes are on the crystal's structure and ground state.", "r²SCAN+U can choose the wrong magnetic order, or give one to a crystal that really has none.", "Where Cu is beyond divalent, the gap and the moments can be false: r²SCAN with a U gave both to LaCuO₃, whose films are paramagnetic metals (Wang et al., arXiv:2504.07369, 2025)."], "caution": "The crystal's structure or ground state is in some doubt; see the notes after the results.", "structure": {"cell": {"a": 5.633, "c": 5.497}, "sites": [["Ag", "2e", 0, 0, 0.25], ["Cu", "2c", 0, 0.5, 0], ["Cu", "4j", 0.4455, 0.2616, 0], ["O", "8k", 0.1958, 0.3331, 0.2381]], "relaxed_in": "r²SCAN+U (U = 3 eV on Cu)", "starting_structure": "a calculated one, made by putting other elements into a structure from the Materials Project or the Crystallography Open Database and relaxing it with the learned potential PET-OMat"}, "values": {"mean_charges_e": {"Ag": 0.84, "Cu": 1.13, "O": -1.06}, "mean_basin_volumes_Å3": {"Ag": 14.6, "Cu": 9.9, "O": 10.7}}, "ground_state": {"method": "r²SCAN+U", "program": "our DFT code", "energy_above_hull_meV_per_atom": 43, "magnetic_order": "antiferromagnetic"}, "notes_on_the_results": {"notes": ["The remaining notes are on the crystal's structure and ground state.", "In its magnetic order, a distortion shifts atoms by up to 0.02 Å, which is averaged out in the structure that is given.", "The crystal has moments on Ag, which has no U, and in our tests on such compounds the gap in r²SCAN+U was typically a third of HSE06's."]}, "run_times": {"this_property": ["Our DFT code, r²SCAN+U single point with Bader charges (32 atoms, 250 k-points, spin-polarised): 3.7 min on 16 vCPUs (AMD EPYC)."]}}